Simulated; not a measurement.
{"film": "Ru", "face": "Ru(10-15)", "precursor": "Ru(dmbd)(CO)3", "co_reactants": ["H2O"], "abbreviations": {"dmbd": "2,3-dimethylbutadiene, C6H10"}, "about": "A calculated cycle of thermal atomic layer deposition (ALD), in growth on one face of the film itself, so it says nothing of nucleation on another material. Its values are calculated, and use a measurement only where they say so. The precursor and the process may never have been tried, and volatility wasn't calculated. * marks an adsorbed species, (g) a gas and (s) a solid. Formulas show which atoms are joined, and no multiple bonds.", "caveat": "In rev-vdW-DF2's tests of this slab with Cl, CO and an adatom, a finer k-mesh than the energies' moved an energy of adsorption by up to 0.01 eV (0.6%), a wider cell (where the site was the same) by 0.01 eV (0.6%), and more held layers by 0.13 eV (7.0%), where the percentages are of those energies' mean size.", "series": ["Thermal ALD on Ru(10-15) with H2O, in which the metal's precursor changes", "Thermal ALD on Ru(10-15) from Ru(dmbd)(CO)3, in which the co-reactant changes", "Thermal ALD from Ru(dmbd)(CO)3 and H2O, in which the film or its face changes"], "conditions": "Ru(dmbd)(CO)3 at 10 Pa for 2 s, then H2O at 100 Pa for 10 s, each followed by 5 s in vacuum.", "method": {"slab": "The slab was cut from the crystal at rev-vdW-DF2's lattice (a = 2.711, c = 4.276 Å), and is 7.2 Å thick, with its lowest 50% of atoms held. It has narrow (0001) terraces, between steps of both close-packed sorts.", "dft": "Plane-wave PAW DFT in our DFT code. Each adsorbed fragment and each step was calculated alone on a slab about 11 to 14 Å wide. Learned potentials proposed poses and paths, and rev-vdW-DF2 gave the structures and the adsorbates' harmonic vibrations. r²SCAN+rVV10, optB88-vdW and RPBE are single points on those. optB88-vdW is close kin to rev-vdW-DF2, so their agreement shows little. RPBE has no dispersion, and can leave a molecule unbound on those structures, which acts as a false barrier to its landing, so its kinetics means little for bulky precursors.", "network": "The steps were listed by rule: the loss of each ligand, the scissions of small fragments, chosen transfers of H and of ligands, and the ways to volatile products. A step outside that list may be faster. A metal complex or silane that any of our cycles doses is taken only in the pose in which it lands, even where a step makes it on the face. Some have a form that is lower by 0.2 to about 2 eV, so such a step can be far too slow. A larger ligand breaks down only by the one or two routes that a rough search with the learned potential PET-MAD found easiest, and takes H in one order. That choice matters: for one Ru precursor, adding other cycles' carbon fragments cut the growth 7 to 600 times, and the precursor's own deposition thousands of times.", "rates": "Harmonic transition-state theory, on the adsorbates' own modes less a saddle's lowest, with those under 50 cm⁻¹ raised to that, and ideal gases with their full entropy. There's no tunnelling, and equivalent paths count once. Diffusion and a molecule's landing in its adsorbed state are assumed to have no barrier. An atom joins or leaves a solid, with no barrier, as a bare adatom. On a flat face a lone one usually lies well above the solid, so the last ligand may leave more easily at a real step or island. A metal atom can also do so with one of the face's O, as at a kink, and in a further run with one halogen. Either can give etching, which may or may not be real. Where DFT's layers of a compound film's own elements, or of Al or Zn, gather into islands, atoms also pass straight between those and the solids, which can speed etching as well as growth, though a step's values are a lone adatom's. Other atoms first have to leave theirs.", "simulation": "Our own mean-field rate equations, with 15 sites a nm² and nothing fitted to measurements, ran from the clean face for up to 100 cycles. Residues can go on building up for thousands, so even a growth that isn't marked as still changing may later fall, or stop. By-products never return, one with a metal, Si or B but no C or H leaves no faster than its vapour pressure in that functional allows (where it isn't also a reactant, and the calculated solids and 100 Pa of O2 can make it up; RPBE's is often many powers of ten above the others', and can give false etching), and the face keeps its structure. In a cycle, residues stay on top and block the face, and a solid that their chemical potentials favour is only noted. The precursor was also run by itself, on the steps that all its cycles on this face share, and once more with its metal's carbides, nitrides, oxides and phosphides free to grow and one atomic layer of the film within reach. Any carbon of its own can also become graphite, with no barrier, in a third such run, and in no other. In those three its own O, and its N except on a nitride, are crowded as its other fragments are. No other solid has a surface of its own, so the model can miss the growth of an oxide that ends a real window. The cycles ended sooner only where they repeated exactly, or were very slow to integrate. Any others are marked as still changing if their deposit varied by over 5% plus 0.005 atoms a nm² in the last 30, unless they swing. A swing's mean can depend on the time steps. Bare foreign adatoms that are under 1e-20 a site name no solid, unless the face also holds islands of them, or bare carbon chains.", "crowding": "A fragment's binding weakens as in DFT's layers of it, or of one with the same two or more atoms other than H, and steeply beyond the densest, which a small cell can make too sharp for a large ligand. Any other, and NH3, is raised by the layer's spreading pressure times its van der Waals footprint, and if it's volatile by at most its binding. Any attraction in DFT's layers is left out, unless single atoms gather into islands. A gas with a calculated vapour pressure counts as volatile above 1e-4 Pa, a sharp switch that can itself start or stop the growth. Only this cycle's own layers lend their curves, so another cycle on this face may crowd the same fragment differently. A molecule that may lie on top of the layer takes almost no room, so one that evaporates slowly can pile up past a layer. A metal complex's saddle is raised as its reactants are, and any other by the mean of its two sides. There are no hydrogen bonds between unlike species, so NH3 and H2O are hindered too much. In 5678 of our rev-vdW-DF2 calculations of a fragment or a saddle in a layer of another, made after this rule was chosen, the mean rise was 0.52 eV, and 0.80 eV by this rule, whose mean error was 0.50 eV (77% of the rises' mean size). 40% of those layers were of O, CO, Cl or F, and 75% on pure metals. A full layer can jam, since a step's products need their whole size in it, which can give a false lack of growth. Growth can be very sensitive to those sizes: making one residue 7% smaller cut one cycle's a hundredfold, and giving fragments that differ only in H their own sizes, in place of one, moved some onsets by over 200 K, in several functionals alike. The model also assumes that H crowds only H, that bare metal atoms crowd only each other, that a co-reactant's own O, N, halogen, Si, B, Al or Zn species crowd only each other (but for O beside a halide or oxide precursor), and that all the rest crowd each other. In DFT's layers those groups do crowd each other. The assumption stands in for a real layer's defects and for reactions on top of it, so the groups' amounts can add up to more than a real face holds. One further run has a single group. Where a layer was calculated in two cells, and its lone fragment binds more strongly in the wider one than in the narrower, that gain is left out, as is any smaller repulsion."}, "checks_against_measurements": ["This model missed our pass mark against published processes (70% of each outcome right, and temperatures within 50 K, better than guessing their median and 75% in order). So did an earlier version, whose cases guided its changes. It ran at its own doses, on flat faces, and is fitted to no case, but wasn't built blind to any. Growth counted, self-limited or not, at any temperature that the paper tried, unless one foreign solid stayed favoured. The figures are rev-vdW-DF2's. Its new cases are too few for a pass. Of 6 processes that grew the metal, it grew it in 3, but all of those are just old cases with one more dose. In 6 that grew an oxide or a nitride, it grew no metal, but nothing else either. For 7 precursors, its temperatures of decomposition were a mean 219 K from the published ones (42% of the absolute temperature; +162 K with its sign), or 120 K (23%; +40 K) if their carbon can become graphite, against 85 K for guessing their median. Many of the published ones are only upper bounds, and one is disputed. On the old cases, which are no test of the changes, it grew the metal in 19 of the 24 that did (RPBE in 4, and rev-vdW-DF2 in 2 if every adsorbate crowds every other), and wrongly in 3 of the 11 that didn't. It was off by 78 K (16%; +58 K) in 18 lowest reported temperatures of growth, against 47 K for guessing, and by 267 K (50%; +255 K) in 8 of decomposition, or 126 K (24%; +37 K) with graphite, against 86 K. Temperatures outside 50 to 650 °C count as those ends, and without graphite 9 of the 15 precursors didn't decompose below 650 °C. Most of the processes that grew the metal burn the ligands of Ru, Rh or Ir, and none confirms the model's growth from a chloride, or of a silicide or an aluminide.", "Against the tabulated enthalpies of 26 whole reactions of 12 precursors (halides, carbonyls and RuO₄), for each molecule of precursor, the mean absolute error was 1.57 eV (47% of the mean size) in rev-vdW-DF2, 1.59 (47%) in r²SCAN+rVV10, 1.94 (57%) in optB88-vdW and 1.76 (52%) in RPBE. Every one was too far uphill in every method, so the methods' spread doesn't show this error. VASP repeated three of them in all but RPBE, and was a further 0.05 to 0.36 eV uphill (2% to 13% of the error). In rev-vdW-DF2, 93 differences between them of over 0.3 eV (5.1 on average) were 15% off, and 95% had the right sign. So rev-vdW-DF2 missed our pass mark (0.5 eV and 15%). For 3 that burn two precursors' ligands, the mean absolute error was 5.53 eV (8.9% of the mean size) in rev-vdW-DF2, 4.46 (7.1%) in r²SCAN+rVV10, 5.67 (9.1%) in optB88-vdW and 4.88 (7.8%) in RPBE. So rev-vdW-DF2 missed our pass mark (the same).", "Against 15 barriers of small molecules on Ru, Rh, Ir and NiAl, derived from measurements (three are those of functionals that match molecular beams, one of them RPBE), the mean absolute error was 0.41 eV (46% of the mean size) in rev-vdW-DF2, 0.50 (55%) in r²SCAN+rVV10, 0.35 (39%) in optB88-vdW and 0.16 (18%) in RPBE. On average rev-vdW-DF2 put the 7 from the gas 0.56 eV (77%) too low, the 5 splittings on the surface 0.29 eV (31%) too low and the 3 recombinations 0.28 eV (22%) too high. In rev-vdW-DF2, 29 differences between them of over 0.2 eV (0.87 on average) were 58% off, and 86% had the right sign. So rev-vdW-DF2 missed our pass mark (0.2 eV and 25%, with differences under 50% off and 85% right in sign). RPBE met it. Trends between faces are barely tested. No measured case had a halogen, a precursor or a large ligand, or was on Mo or a silicide.", "Against 9 binding energies of H, O and small molecules on Ru, Rh and Ir, derived from measurements, the mean absolute error was 0.33 eV (29% of the mean size) in rev-vdW-DF2, 0.49 (43%) in r²SCAN+rVV10, 0.33 (29%) in optB88-vdW and 0.29 (25%) in RPBE. In rev-vdW-DF2, all of them were too strong. RPBE's error is mostly that of NH₃ and two alkanes, which it binds too weakly or not at all. In rev-vdW-DF2, 7 differences between them of over 0.2 eV (0.61 on average) were 25% off, and 100% had the right sign. So rev-vdW-DF2 missed our pass mark (0.2 eV and 25%, with differences under 50% off and 85% right in sign). Trends between faces are barely tested. No measured case had a halogen, a precursor or a large ligand, or was on Mo or a compound."], "this_network": {"fragments": 68, "steps": {"with a saddle": 94, "with no saddle on their lowest proposed path": 2, "with an estimated top": 1}, "layers": 11}, "how_steps_are_given": "Each functional's list is the reaction energy and the barrier (electronic, in eV), and log10 of the rate constant per second at 200, 300 and 400 °C. All are for the bare face, and count from reactants that lie apart, so crowding changes them. A rate is the constant times each reactant's coverage, and a landing's is for one site at its dose's pressure. The bonds and the prefactor are rev-vdW-DF2's, and the prefactor goes with the electronic barrier at 300 °C. The lists of fastest steps rank only scissions, chosen transfers and desorption, and not additions or most other reverse steps, which may be faster.", "cycle": {"simulation": "rev-vdW-DF2's at 300 °C", "outcome": "self-limited growth", "its last cycle's balance for each Ru atom, to two figures, without traces but with side reactions, which an endless supply of gas can make huge": "Ru(dmbd)(CO)3(g) + 11 H2O(g) → Ru(s) + 4.7 CO2(g) + 4.1 CO(g) + 16 H2(g)", "route": "One closed route along that cycle's net flows, for one unit of Ru. Others run beside it, so its net reaction needn't be the balance.", "net": {"reaction": "Ru(dmbd)(CO)3(g) + 15 H2O(g) → Ru(s) + 9 CO2(g) + 20 H2(g)", "electronic energy, and free energy at 200, 300 and 400 °C with each gas at 1 bar, in eV": {"rev-vdW-DF2": [6.65, -3.38, -4.73, -6.13], "r²SCAN+rVV10": [8.28, -1.75, -3.1, -4.5], "optB88-vdW": [5.98, -4.04, -5.39, -6.8], "RPBE": [5.98, -4.05, -5.4, -6.8]}, "agreement": "The functionals agree on the sign at 300 °C, where they differ by up to 2.30 eV, or 49% of its mean size.", "by_other_methods": {"about": "Enthalpy at 298 K, partly from measurement. The gases and the solid's free atoms are in each method, in Gaussians, with rev-vdW-DF2's vibrations. The atoms condense by their elements' measured enthalpies of sublimation (CRC Handbook, 2000), and a compound forms from its elements in rev-vdW-DF2. It has no spin–orbit coupling, whose lowering of a heavy atom would put deposition further downhill. No rate or simulation uses it. Against the tabulated enthalpies of 12 reductions of gaseous halides and oxides by H₂, the mean absolute error was 0.46 eV (20% of the mean size) in ωB97M-V, 0.55 (23%) in ωB97M(2) and 0.35 (15%) in CCSD(T). So ωB97M-V missed our pass mark (0.5 eV and 15%). On the 26 reactions by which the slabs' methods were checked, the mean absolute error was 0.72 eV (21% of the mean size) in ωB97M-V, 0.85 (25%) in ωB97M(2) and 0.32 (9.4%) in CCSD(T). On the 3 that burn ligands, the mean absolute error was 1.68 eV (2.7% of the mean size) in ωB97M-V, 1.68 (2.7%) in ωB97M(2) and 0.32 (2.1%) in CCSD(T) (on the 1 that gave a value). No scored case had Rh or Ir.", "enthalpy_at_25_°C_eV": {"CCSD(T)": 6.29, "ωB97M-V": 5.68, "ωB97M(2)": 6.03}}}, "doses": [{"dose": "Ru(dmbd)(CO)3", "sum": "Ru(dmbd)(CO)3(g) + 7 O* → Ru(s) + 5 CO2(g) + 5 H2(g) + 2 C2*", "steps": [{"step": "Ru(dmbd)(CO)3(g) → Ru(dmbd)(CO)3*", "rev-vdW-DF2": [-4.85, 0.0, 3.7, 3.7, 3.6], "r²SCAN+rVV10": [-5.6, 0.0, 3.7, 3.7, 3.6], "optB88-vdW": [-4.67, 0.0, 3.7, 3.7, 3.6], "RPBE": [-1.89, 0.0, 3.7, 3.7, 3.6]}, {"step": "Ru(dmbd)(CO)3* → Ru(dmbd)(CO)2* + CO*", "rev-vdW-DF2": [-1.1, 0.03, 12.4, 12.3, 12.3], "r²SCAN+rVV10": [-1.21, 0.0, 13.0, 12.9, 12.8], "optB88-vdW": [-1.04, 0.09, 11.7, 11.7, 11.8], "RPBE": [-1.01, 0.25, 10.0, 10.4, 10.6], "bonds_at_the_saddle": "Ru–O 2.57 Å", "log10_prefactor": 12.6}, {"step": "Ru(dmbd)(CO)2* → Ru(dmbd)(CO)* + CO*", "note": "Its lowest proposed path had no saddle. Any further barrier is the height of a pose on that path over the lowest one.", "rev-vdW-DF2": [-0.12, 0.0, 12.9, 12.9, 12.9], "r²SCAN+rVV10": [-0.16, 0.04, 12.4, 12.5, 12.6], "optB88-vdW": [-0.01, 0.0, 12.3, 12.3, 12.4], "RPBE": [0.04, 0.04, 11.8, 11.9, 12.0], "log10_prefactor": 12.9}, {"step": "Ru(dmbd)(CO)* → Ru(dmbd)* + CO*", "rev-vdW-DF2": [-0.14, 0.27, 10.6, 11.1, 11.5], "r²SCAN+rVV10": [-0.17, 0.29, 10.4, 11.0, 11.4], "optB88-vdW": [-0.08, 0.25, 10.8, 11.3, 11.7], "RPBE": [0.06, 0.16, 11.8, 12.1, 12.4], "bonds_at_the_saddle": "Ru–C 2.84 Å", "log10_prefactor": 13.5}, {"step": "Ru(dmbd)* → Ru(CH3C(CH2)C(CH2)CH2)* + H*", "rev-vdW-DF2": [-0.6, 0.38, 10.0, 10.5, 10.9], "r²SCAN+rVV10": [-0.65, 0.41, 9.7, 10.3, 10.7], "optB88-vdW": [-0.56, 0.49, 8.9, 9.6, 10.1], "RPBE": [-0.5, 0.44, 9.4, 10.0, 10.5], "bonds_at_the_saddle": "C–H 1.57 Å", "log10_prefactor": 13.9}, {"step": "Ru(CH3C(CH2)C(CH2)CH2)* → Ru* + CH3C(CH2)C(CH2)CH2*", "rev-vdW-DF2": [0.2, 0.78, 5.5, 6.9, 7.9], "r²SCAN+rVV10": [0.2, 0.82, 5.1, 6.6, 7.6], "optB88-vdW": [0.23, 0.85, 4.8, 6.3, 7.4], "RPBE": [0.23, 0.9, 4.3, 5.9, 7.0], "bonds_at_the_saddle": "Ru–C 3.06 Å", "log10_prefactor": 13.8}, {"step": "CH3C(CH2)C(CH2)CH2* → CH3C(CH)C(CH2)CH2* + H*", "rev-vdW-DF2": [-0.15, 0.59, 7.8, 8.7, 9.3], "r²SCAN+rVV10": [-0.16, 0.67, 7.0, 8.0, 8.8], "optB88-vdW": [-0.08, 0.63, 7.3, 8.3, 9.0], "RPBE": [-0.06, 0.72, 6.4, 7.6, 8.4], "bonds_at_the_saddle": "C–H 1.62 Å", "log10_prefactor": 13.9}, {"step": "CH3C(CH)C(CH2)CH2* → CH3C(C)C(CH2)CH2* + H*", "rev-vdW-DF2": [-0.64, 0.16, 12.6, 12.8, 12.9], "r²SCAN+rVV10": [-0.74, 0.11, 13.0, 13.1, 13.1], "optB88-vdW": [-0.61, 0.23, 11.9, 12.2, 12.3], "RPBE": [-0.49, 0.33, 10.8, 11.3, 11.6], "bonds_at_the_saddle": "C–H 1.42 Å", "log10_prefactor": 14.2}, {"step": "CH3C(C)C(CH2)CH2* → CH3C(C)C(CH)CH2* + H*", "rev-vdW-DF2": [0.21, 1.02, 3.3, 5.0, 6.2], "r²SCAN+rVV10": [0.15, 1.09, 2.6, 4.4, 5.7], "optB88-vdW": [0.42, 1.1, 2.5, 4.4, 5.7], "RPBE": [0.33, 1.04, 3.1, 4.8, 6.1], "bonds_at_the_saddle": "C–H 1.64 Å", "log10_prefactor": 14.0}, {"step": "CH3C(C)C(CH)CH2* → CH3C(C)C(C)CH2* + H*", "rev-vdW-DF2": [-0.82, 0.01, 13.0, 13.1, 13.1], "r²SCAN+rVV10": [-0.87, 0.01, 13.0, 13.1, 13.1], "optB88-vdW": [-0.86, 0.01, 13.0, 13.1, 13.1], "RPBE": [-0.84, 0.01, 13.0, 13.1, 13.1], "bonds_at_the_saddle": "C–H 1.41 Å", "log10_prefactor": 13.1}, {"step": "CH3C(C)C(C)CH2* → CH2C(C)C(C)CH2* + H*", "rev-vdW-DF2": [-0.15, 0.79, 5.8, 7.1, 7.9], "r²SCAN+rVV10": [-0.23, 0.79, 5.7, 7.0, 7.8], "optB88-vdW": [-0.09, 0.86, 5.0, 6.4, 7.3], "RPBE": [0.11, 1.03, 3.3, 4.9, 6.1], "bonds_at_the_saddle": "C–H 1.55 Å", "log10_prefactor": 14.0}, {"step": "CH2C(C)C(C)CH2* → 2 CH2CC*", "rev-vdW-DF2": [-0.51, 0.89, 4.3, 5.9, 7.0], "r²SCAN+rVV10": [-0.59, 0.98, 3.3, 5.1, 6.4], "optB88-vdW": [-0.54, 0.87, 4.5, 6.1, 7.2], "RPBE": [-0.68, 0.81, 5.1, 6.6, 7.6], "bonds_at_the_saddle": "C–C 1.98 Å", "log10_prefactor": 13.7}, {"step": "CH2CC* → CHCC* + H*", "times": "2", "rev-vdW-DF2": [0.16, 0.85, 5.6, 7.0, 8.0], "r²SCAN+rVV10": [0.1, 0.86, 5.6, 7.0, 8.0], "optB88-vdW": [0.21, 0.94, 4.7, 6.3, 7.4], "RPBE": [0.24, 0.93, 4.9, 6.4, 7.5], "bonds_at_the_saddle": "C–H 1.56 Å", "log10_prefactor": 14.5}, {"step": "CHCC* → C2* + CH*", "times": "2", "rev-vdW-DF2": [-0.59, 1.07, 2.0, 3.9, 5.2], "r²SCAN+rVV10": [-0.72, 1.1, 1.6, 3.6, 5.0], "optB88-vdW": [-0.48, 1.13, 1.3, 3.3, 4.8], "RPBE": [-0.44, 1.18, 0.7, 2.9, 4.4], "bonds_at_the_saddle": "C–C 2.01 Å", "log10_prefactor": 13.3}, {"step": "CH* → C* + H*", "times": "2", "rev-vdW-DF2": [-0.01, 0.87, 5.1, 6.5, 7.5], "r²SCAN+rVV10": [-0.07, 0.88, 5.0, 6.5, 7.5], "optB88-vdW": [0.03, 0.93, 4.4, 6.0, 7.1], "RPBE": [0.01, 0.92, 4.6, 6.1, 7.2], "bonds_at_the_saddle": "C–H 1.57 Å", "log10_prefactor": 14.2}, {"step": "C* + O* → CO*", "times": "2", "rev-vdW-DF2": [0.33, 1.22, -0.2, 2.0, 3.6], "r²SCAN+rVV10": [0.4, 1.34, -1.5, 1.0, 2.7], "optB88-vdW": [0.28, 1.19, 0.2, 2.4, 3.9], "RPBE": [0.35, 1.28, -0.9, 1.5, 3.2], "bonds_at_the_saddle": "C–O 1.93 Å", "log10_prefactor": 12.8}, {"step": "CO* + O* → CO2*", "times": "5", "rev-vdW-DF2": [0.99, 1.53, -3.2, -0.3, 1.6], "r²SCAN+rVV10": [1.0, 1.62, -4.2, -1.2, 0.9], "optB88-vdW": [0.97, 1.52, -3.1, -0.3, 1.7], "RPBE": [0.99, 1.55, -3.4, -0.5, 1.5], "bonds_at_the_saddle": "O–C 1.83 Å", "log10_prefactor": 13.1}, {"step": "CO2* → CO2(g)", "times": "5", "rev-vdW-DF2": [1.19, 1.19, 3.8, 6.0, 7.5], "r²SCAN+rVV10": [1.48, 1.48, 0.7, 3.4, 5.3], "optB88-vdW": [1.13, 1.13, 4.4, 6.5, 7.9], "RPBE": [0.19, 0.19, 13.0, 13.1, 13.1], "log10_prefactor": 16.4}, {"step": "2 H* → H2*, with no saddle by assumption", "times": "5", "note": "Many starts of H2* fell apart as they relaxed on the learned potential PET-MAD, so the simulation lets it split and rejoin with no saddle, beside any path that has one. DFT didn't test that.", "reaction_energy_eV": {"rev-vdW-DF2": 0.68, "r²SCAN+rVV10": 0.75, "optB88-vdW": 0.67, "RPBE": 0.64}}, {"step": "H2* → H2(g)", "times": "5", "rev-vdW-DF2": [0.61, 0.61, 7.9, 9.0, 9.7], "r²SCAN+rVV10": [0.76, 0.76, 6.3, 7.6, 8.5], "optB88-vdW": [0.55, 0.55, 8.5, 9.5, 10.1], "RPBE": [0.41, 0.41, 10.0, 10.7, 11.1], "log10_prefactor": 14.3}, {"step": "Ru* → Ru(s)", "reaction_energy_eV": {"rev-vdW-DF2": -0.42, "r²SCAN+rVV10": -0.42, "optB88-vdW": -0.39, "RPBE": -0.36}}]}, {"dose": "H2O", "sum": "15 H2O(g) + 2 C2* → 4 CO2(g) + 15 H2(g) + 7 O*", "steps": [{"step": "H2O(g) → H2O*", "times": "15", "rev-vdW-DF2": [-0.84, 0.0, 5.3, 5.2, 5.2], "r²SCAN+rVV10": [-1.0, 0.0, 5.3, 5.2, 5.2], "optB88-vdW": [-0.83, 0.0, 5.3, 5.2, 5.2], "RPBE": [-0.41, 0.0, 5.3, 5.2, 5.2]}, {"step": "H2O* → OH* + H*", "times": "15", "rev-vdW-DF2": [-0.83, 0.5, 8.8, 9.4, 9.8], "r²SCAN+rVV10": [-0.91, 0.54, 8.4, 9.0, 9.5], "optB88-vdW": [-0.84, 0.55, 8.3, 9.0, 9.5], "RPBE": [-0.77, 0.69, 6.8, 7.7, 8.4], "bonds_at_the_saddle": "O–H 1.33 Å", "log10_prefactor": 13.8}, {"step": "OH* → H* + O*", "times": "15", "rev-vdW-DF2": [-0.39, 0.87, 5.5, 6.8, 7.7], "r²SCAN+rVV10": [-0.43, 0.95, 4.7, 6.1, 7.1], "optB88-vdW": [-0.38, 0.94, 4.7, 6.1, 7.2], "RPBE": [-0.34, 1.01, 4.0, 5.6, 6.7], "bonds_at_the_saddle": "O–H 1.42 Å", "log10_prefactor": 14.4}, {"step": "C2* + O* → CCO*", "times": "2", "rev-vdW-DF2": [0.94, 2.08, -9.1, -5.3, -2.5], "r²SCAN+rVV10": [1.05, 2.27, -11.1, -6.9, -3.9], "optB88-vdW": [0.93, 2.06, -9.0, -5.1, -2.4], "RPBE": [0.85, 2.01, -8.4, -4.7, -2.0], "bonds_at_the_saddle": "C–O 1.93 Å", "log10_prefactor": 13.0}, {"step": "CCO* → CO* + C*", "times": "2", "rev-vdW-DF2": [-0.47, 0.57, 8.2, 9.2, 9.9], "r²SCAN+rVV10": [-0.55, 0.64, 7.4, 8.6, 9.4], "optB88-vdW": [-0.4, 0.54, 8.5, 9.5, 10.2], "RPBE": [-0.33, 0.44, 9.6, 10.4, 10.9], "bonds_at_the_saddle": "C–C 1.89 Å", "log10_prefactor": 14.2}, {"step": "C* + O* → CO*", "times": "2", "values": "as above"}, {"step": "CO* + O* → CO2*", "times": "4", "values": "as above"}, {"step": "CO2* → CO2(g)", "times": "4", "values": "as above"}, {"step": "2 H* → H2*, with no saddle by assumption", "times": "15", "values": "as above"}, {"step": "H2* → H2(g)", "times": "15", "values": "as above"}]}]}, "competing_reactions": {"fastest_steps_of_each_reactant_and_ligand": {"Ru(dmbd)(CO)3*": [{"step": "Ru(dmbd)(CO)3* → Ru(dmbd)(CO)2* + CO*", "values": "as above"}, {"step": "Ru(dmbd)(CO)3* → Ru(CH3C(CH2)C(CH2)CH2)(CO)3* + H*", "rev-vdW-DF2": [-0.22, 0.42, 9.3, 9.9, 10.3], "r²SCAN+rVV10": [-0.27, 0.39, 9.6, 10.1, 10.4], "optB88-vdW": [-0.06, 0.55, 7.9, 8.7, 9.2], "RPBE": [0.19, 0.64, 6.9, 7.9, 8.6], "bonds_at_the_saddle": "C–H 1.47 Å", "log10_prefactor": 13.5}, {"step": "Ru(dmbd)(CO)3* → Ru(CH3C(CH)C(CH2)CH3)(CO)3* + H*", "rev-vdW-DF2": [-0.71, 0.59, 8.2, 9.1, 9.8], "r²SCAN+rVV10": [-0.71, 0.62, 8.0, 8.9, 9.6], "optB88-vdW": [-0.64, 0.63, 7.9, 8.8, 9.5], "RPBE": [-0.88, 0.6, 8.2, 9.1, 9.7], "bonds_at_the_saddle": "C–H 1.69 Å", "log10_prefactor": 14.4}, {"step": "Ru(dmbd)(CO)3* → Ru(dmbd)(CO)3(g)", "rev-vdW-DF2": [4.85, 4.85, -32.1, -23.0, -16.7], "r²SCAN+rVV10": [5.6, 5.6, -40.0, -29.6, -22.3], "optB88-vdW": [4.67, 4.67, -30.2, -21.5, -15.4], "RPBE": [1.89, 1.89, -0.5, 3.0, 5.5], "log10_prefactor": 19.6}], "H2O*": [{"step": "H2O* → OH* + H*", "values": "as above"}, {"step": "H2O* + O* → 2 OH*", "rev-vdW-DF2": [-0.44, 0.48, 7.6, 8.2, 8.7], "r²SCAN+rVV10": [-0.48, 0.53, 7.1, 7.8, 8.4], "optB88-vdW": [-0.46, 0.45, 7.9, 8.5, 8.9], "RPBE": [-0.44, 0.71, 5.1, 6.2, 7.0], "bonds_at_the_saddle": "O–H 1.22 Å, H–O 1.23 Å", "log10_prefactor": 12.5}, {"step": "H2O* → H2O(g)", "rev-vdW-DF2": [0.84, 0.84, 6.6, 8.0, 9.0], "r²SCAN+rVV10": [1.0, 1.0, 4.9, 6.6, 7.8], "optB88-vdW": [0.83, 0.83, 6.7, 8.1, 9.0], "RPBE": [0.41, 0.41, 11.2, 11.8, 12.2], "log10_prefactor": 15.4}], "dmbd*": [{"step": "dmbd* → CH3C(CH2)C(CH2)CH2* + H*", "rev-vdW-DF2": [-0.21, 0.55, 8.1, 8.9, 9.5], "r²SCAN+rVV10": [-0.3, 0.54, 8.2, 9.0, 9.5], "optB88-vdW": [-0.1, 0.65, 7.1, 8.0, 8.7], "RPBE": [0.02, 0.72, 6.3, 7.4, 8.2], "bonds_at_the_saddle": "C–H 1.47 Å", "log10_prefactor": 13.7}, {"step": "dmbd* → CH3C(CH)C(CH2)CH3* + H*", "rev-vdW-DF2": [0.17, 0.86, 5.5, 6.8, 7.8], "r²SCAN+rVV10": [0.1, 0.91, 4.9, 6.4, 7.4], "optB88-vdW": [0.36, 0.9, 5.0, 6.4, 7.5], "RPBE": [0.52, 0.88, 5.3, 6.7, 7.7], "bonds_at_the_saddle": "C–H 1.75 Å", "log10_prefactor": 14.4}, {"step": "dmbd* → dmbd(g)", "rev-vdW-DF2": [3.17, 3.17, -15.5, -9.7, -5.7], "r²SCAN+rVV10": [3.59, 3.59, -20.0, -13.4, -8.8], "optB88-vdW": [3.1, 3.1, -14.8, -9.1, -5.1], "RPBE": [1.66, 1.66, 0.5, 3.5, 5.6], "log10_prefactor": 18.2}], "CO*": [{"step": "CO* → C* + O*", "rev-vdW-DF2": [-0.33, 0.89, 3.5, 5.1, 6.2], "r²SCAN+rVV10": [-0.4, 0.94, 3.0, 4.7, 5.9], "optB88-vdW": [-0.28, 0.9, 3.3, 5.0, 6.1], "RPBE": [-0.35, 0.93, 3.1, 4.8, 6.0], "bonds_at_the_saddle": "C–O 1.93 Å", "log10_prefactor": 13.0}, {"step": "CO* → CO(g)", "rev-vdW-DF2": [2.17, 2.17, -6.0, -2.1, 0.7], "r²SCAN+rVV10": [2.4, 2.4, -8.5, -4.1, -1.1], "optB88-vdW": [2.03, 2.03, -4.6, -0.9, 1.7], "RPBE": [1.42, 1.42, 2.0, 4.5, 6.3], "log10_prefactor": 17.0}]}, "the_precursor_alone": {"about": "One dose and purge of the precursor on the clean face at 400 °C, in rev-vdW-DF2's simulation.", "gases_given_off_less_taken_up_per_nm2": {"H2(g)": 15, "CO(g)": 9.8, "Ru(dmbd)(CO)3(g)": -3.3, "dmbd(g)": 0.33, "CO2(g)": 0.026}, "left_on_each_nm2": {"C2*": 8.9}, "one_of_its_routes": "Ru(dmbd)(CO)3(g) → Ru(s) + 3 CO(g) + 5 H2(g) + 3 C2*", "steps": [{"step": "Ru(dmbd)(CO)3(g) → Ru(dmbd)(CO)3*", "values": "as above"}, {"step": "Ru(dmbd)(CO)3* → Ru(dmbd)(CO)2* + CO*", "values": "as above"}, {"step": "Ru(dmbd)(CO)2* → Ru(dmbd)(CO)* + CO*", "values": "as above"}, {"step": "Ru(dmbd)(CO)* → Ru(dmbd)* + CO*", "values": "as above"}, {"step": "Ru(dmbd)* → Ru(CH3C(CH2)C(CH2)CH2)* + H*", "values": "as above"}, {"step": "Ru(CH3C(CH2)C(CH2)CH2)* → Ru* + CH3C(CH2)C(CH2)CH2*", "values": "as above"}, {"step": "CH3C(CH2)C(CH2)CH2* → CH3C(CH)C(CH2)CH2* + H*", "values": "as above"}, {"step": "CH3C(CH)C(CH2)CH2* → CH3C(C)C(CH2)CH2* + H*", "values": "as above"}, {"step": "CH3C(C)C(CH2)CH2* → CH3C(C)C(CH)CH2* + H*", "values": "as above"}, {"step": "CH3C(C)C(CH)CH2* → CH3C(C)C(C)CH2* + H*", "values": "as above"}, {"step": "CH3C(C)C(C)CH2* → CH2C(C)C(C)CH2* + H*", "values": "as above"}, {"step": "CH2C(C)C(C)CH2* → 2 CH2CC*", "values": "as above"}, {"step": "CH2CC* → CHCC* + H*", "times": "2", "values": "as above"}, {"step": "CHCC* → C2* + CH*", "times": "2", "values": "as above"}, {"step": "CO* → CO(g)", "times": "3", "values": "as above"}, {"step": "CH* → C* + H*", "times": "2", "values": "as above"}, {"step": "2 C* → C2*", "rev-vdW-DF2": [-0.15, 1.61, -4.4, -1.4, 0.7], "r²SCAN+rVV10": [-0.09, 1.7, -5.4, -2.3, 0.0], "optB88-vdW": [-0.25, 1.46, -2.9, -0.1, 1.8], "RPBE": [-0.17, 1.54, -3.7, -0.8, 1.2], "bonds_at_the_saddle": "C–C 2.25 Å", "log10_prefactor": 12.7}, {"step": "2 H* → H2*, with no saddle by assumption", "times": "5", "values": "as above"}, {"step": "H2* → H2(g)", "times": "5", "values": "as above"}, {"step": "Ru* → Ru(s)", "values": "as above"}]}, "by_thermodynamics": {"about": "Each reactant's most favourable overall reaction by itself or with the film, whatever its rate, among the calculated solids and this network's gases, by rev-vdW-DF2's free energy at 300 °C.", "Ru(dmbd)(CO)3": {"reaction": "Ru(dmbd)(CO)3(g) → Ru(s) + 5 C(s) + 3/2 CO2(g) + 5/2 CH4(g)", "electronic energy, and free energy at 200, 300 and 400 °C with each gas at 1 bar, in eV": {"rev-vdW-DF2": [-3.3, -4.96, -5.27, -5.58], "r²SCAN+rVV10": [-3.36, -5.02, -5.33, -5.63], "optB88-vdW": [-3.24, -4.9, -5.21, -5.51], "RPBE": [-2.76, -4.42, -4.73, -5.03]}, "agreement": "The functionals agree on the sign at 300 °C, where they differ by up to 0.60 eV, or 12% of its mean size."}, "H2O": "none"}, "decomposition_in_the_gas": {"method": "Single points in Gaussian bases in our DFT code, on PBE0-D3(BJ) structures, for the single steps that a search with the learned potential OrbMol-v2 found likeliest. Saddles have transition-state theory's rates, and bonds that break without one a ceiling, from rejoining at every collision. The rates are for 10 Pa of the vapour in 100 Pa of N2, and are forward ones alone, so less is lost where the products rejoin. Surfaces, chains and routes of several steps aren't counted, and can be far faster. Against 5 measured rates of silanes' and aluminium alkyls' eliminations at high pressure, the rates were off by a mean factor of 18.1 in ωB97M-V, 19.8 in PBE0-D3(BJ) and 86.0 in r²SCAN-D4. As free-energy barriers, in ωB97M-V, 8 differences between them of over 0.2 eV (0.68 on average) were 29% off, and 100% had the right sign. So ωB97M-V missed our pass mark (tenfold, with differences under 50% off and 85% right in sign). No transition metal's rate was checked, nor the slowing at low pressure. These rates aren't in the simulation.", "Ru(dmbd)(CO)3": {"fastest_at_400_°C": "Ru(dmbd)(CO)3 → Ru(dmbd)(CO)2 + CO", "log10 of a ceiling on the calculated channels' forward rate per second at 200, 300 and 400 °C": {"ωB97M-V": [0.7, 3.8, 5.8], "PBE0-D3(BJ)": [-1.4, 2.1, 4.5], "r²SCAN-D4": [-1.9, 1.7, 4.2], "ωB97M(2)": [-1.0, 2.4, 4.8], "CCSD(T)": [0.2, 3.4, 5.5]}}, "H2O": {"fastest_at_400_°C": "H2O → OH + H", "log10 of a ceiling on the calculated channels' forward rate per second at 200, 300 and 400 °C": {"ωB97M-V": [-45.4, -36.0, -29.4], "PBE0-D3(BJ)": [-44.1, -35.0, -28.5], "r²SCAN-D4": [-44.1, -34.9, -28.5], "ωB97M(2)": [-45.7, -36.3, -29.6], "CCSD(T)": [-45.7, -36.3, -29.6]}}}}, "simulated_growth": {"about": "Simulated every 25 °C. Growth is the metal's atoms a nm² in the last cycle, and counts from 0.15. It's unlimited, as in chemical vapour deposition, if it's over 30 or if a dose of the precursor by itself still deposits over a quarter as much after 200 to 1,900 s of it, on the shared steps, which lack any traps or routes that this cycle's add. That deposit may then still be changing, by tenfold or more. What one reactant deposits otherwise is named at about that share, and etching is a net loss of the metal. Such rates assume an endless supply of gas. Self-limited growth needn't be saturated, since the cycle may clear the residues that stop a reactant by itself. A window is where growth is self-limited, the metal's share of the deposit is within 9 at.% of the film's, the precursor doesn't go on depositing with its residues, and no foreign solid is named. One is named only if it's favoured at the end of every dose (in unlimited growth, of the precursor's), among the elements and the incomplete set of compounds, nearly all binary, that were calculated. The face also has to hold over one atom a nm² of each of its foreign elements, even if only in whole ligands, so a solid may be favoured within a window too. Of several, the one that gains most for each of its atoms is named, though another may be more stable. All four functionals put every checked deposition from a halide, a carbonyl or RuO4 too far uphill, by about half of its enthalpy's mean size, so a lack of growth, or etching, may be false even where they agree.", "doubt": "In the model all sites are alike, and each fragment and top has the best place that was found, so on this face every site can act as the step's edge, and the terraces have no paths of their own. As the precursor lands, a ligand already lets go of much of its hold on the metal, so its binding includes that, and its first barriers aren't those of the whole molecule. Whether a search finds such a form is partly chance, and can make similar precursors' binding differ by over 2 eV. The precursor's carbon has no sink in the model's main runs, so any that stays shuts the face, and limits the growth by assumption. A lack of deposition by the precursor alone, or a window's upper end, is therefore no sign that it's stable. In the other limit, if its carbon can also become graphite with no barrier, which may be too easy, the precursor alone first goes on depositing at 200 °C in rev-vdW-DF2. Only bare C atoms and chains become graphite, so any other fragments can jam the face, and delay that by over 100 K.", "rev-vdW-DF2": {"outcomes": {"50 to 125 °C": "no growth of Ru, with solid C favoured", "150 to 175 °C": "no growth of Ru", "200 to 650 °C": "self-limited growth"}, "°C": [100, 150, 200, 250, 300, 350, 400], "Ru in a cycle": [0, 0.0063, 1.0, 3.3, 4.3, 4.4, 4.4], "Ru from the precursor alone, with no sink for its carbon": [0, 0, 0, 0, 0, 0, 0], "Ru from the precursor alone, if its residues can form solids, and its carbon graphite, with no barrier": [0, 0, 1.8, 4.0, 19, 190, 1700], "C left in broken ligands by its first dose": [18, 18, 18, 18, 18, 18, 18], "at_175_°C_where_the_cycles_give_no_growth": {"left_on_each_nm2": {"O*": 11, "CHCC*": 4.9, "C2*": 1.1, "H*": 0.26}, "most_limiting_step": "C2* + O* → CCO*, in the dose and purge of H2O. Its barrier on the bare face is 2.08 eV. Made ten times faster both ways, it raises the growth a few cycles later from 0.1 to 0.77, the most of 21 tried that pile up no residue. Over the last 20 of 200 more cycles the mean growth is 0.77 with that haste, and 0.1 without."}}, "r²SCAN+rVV10": {"outcomes": {"50 to 175 °C": "no growth of Ru, with solid C favoured", "200 °C": "no growth of Ru", "225 to 650 °C": "self-limited growth"}, "°C": [100, 150, 200, 250, 300, 350, 400], "Ru in a cycle": [0, 0, 0.037, 1.6, 4.5, 4.2, 4.2], "Ru from the precursor alone, with no sink for its carbon": [0, 0, 0, 0, 0, 0, 0], "Ru from the precursor alone, if its residues can form solids, and its carbon graphite, with no barrier": [0, 0, 0.012, 4.7, 7.0, 30, 240], "earlier_cycles_that_did_grow_where_the_last_doesn't,_if_ten_or_more": {"75 °C": 12}, "C left in broken ligands by its first dose": [9.9, 18, 18, 18, 18, 18, 18], "at_200_°C_where_the_cycles_give_no_growth": {"left_on_each_nm2": {"O*": 12, "CHCC*": 4.5, "H*": 1.9, "C2*": 1.8}, "most_limiting_step": "C2* + O* → CCO*, in the dose and purge of H2O. Its barrier on the bare face is 2.27 eV. Made ten times faster both ways, it raises the growth a few cycles later from 0.037 to 0.16, the most of 21 tried that pile up no residue. Over the last 20 of 200 more cycles the mean growth is 0.16 with that haste, and 0.037 without."}}, "optB88-vdW": {"outcomes": {"50 °C": "no growth of Ru, with solid RuO2 favoured", "75 to 100 °C": "no growth of Ru, with solid C favoured", "125 to 150 °C": "no growth of Ru, with solid RuO2 favoured", "175 °C": "no growth of Ru", "200 to 650 °C": "self-limited growth"}, "°C": [100, 150, 200, 250, 300, 350, 400], "Ru in a cycle": [0, 0, 1.8, 3.9, 5.8, 6.5, 5.6], "Ru from the precursor alone, with no sink for its carbon": [0, 0, 0, 0, 0, 0, 0], "Ru from the precursor alone, if its residues can form solids, and its carbon graphite, with no barrier": [0, 0, 2.0, 4.2, 17, 170, 1500], "earlier_cycles_that_did_grow_where_the_last_doesn't,_if_ten_or_more": {"50 °C": 23}, "C left in broken ligands by its first dose": [11, 18, 17, 17, 18, 18, 18], "at_175_°C_where_the_cycles_give_no_growth": {"left_on_each_nm2": {"O*": 12, "CHCC*": 5.2, "C2*": 0.47, "H*": 0.1}, "most_limiting_step": "C2* + O* → CCO*, in the dose and purge of H2O. Its barrier on the bare face is 2.06 eV. Made ten times faster both ways, it raises the growth a few cycles later from 0.11 to 1.5, the most of 29 tried that pile up no residue. Over the last 20 of 200 more cycles the mean growth is 1.5 with that haste, and 0.11 without."}}, "RPBE": {"outcomes": {"50 to 175 °C": "no growth of Ru, with solid C favoured", "200 to 275 °C": "no growth of Ru", "300 to 650 °C": "self-limited growth"}, "°C": [100, 150, 200, 250, 300, 350, 400], "Ru in a cycle": [0, 0, 0, 0.04, 0.29, 1.6, 2.9], "Ru from the precursor alone, with no sink for its carbon": [0, 0, 0, 0, 0, 0, 0], "Ru from the precursor alone, if its residues can form solids, and its carbon graphite, with no barrier": [0, 0, 3.1, 7.4, 66, 980, 3900], "earlier_cycles_that_did_grow_where_the_last_doesn't,_if_ten_or_more": {"50 °C": 57, "75 °C": 10}, "C left in broken ligands by its first dose": [14, 17, 17, 17, 17, 16, 13], "at_275_°C_where_the_cycles_give_no_growth": {"left_on_each_nm2": {"C2*": 5.8, "O*": 3.0}, "most_limiting_step": "H2O* → OH* + H*, in the dose and purge of H2O. Its barrier on the bare face is 0.69 eV. Made ten times faster both ways, it raises the growth a few cycles later from 0.11 to 0.39, the most of 26 tried that pile up no residue. Over the last 20 of 200 more cycles the mean growth is 0.39 with that haste, and 0.11 without."}}, "rev-vdW-DF2, if every adsorbate crowds every other": {"50 to 325 °C": "no growth of Ru, with solid C favoured", "350 °C": "no growth of Ru", "375 °C": "self-limited growth", "400 to 500 °C": "no growth of Ru, with solid RuO2 favoured", "525 °C": "no growth of Ru", "550 to 650 °C": "self-limited growth"}}, "one_simulated_cycle": {"about": "Cycle 3 of rev-vdW-DF2's simulation at 300 °C, on each nm². Only the largest amounts are given.", "doses": [{"dose": "Ru(dmbd)(CO)3", "gases_given_off_less_taken_up": {"H2(g)": 21, "CO(g)": 16, "Ru(dmbd)(CO)3(g)": -4.3, "CO2(g)": 4.2, "H2O(g)": 0.25, "dmbd(g)": 0.1}, "left_after_its_purge": {"C2*": 8.8, "O*": 0.13}}, {"dose": "H2O", "gases_given_off_less_taken_up": {"H2(g)": 46, "H2O(g)": -46, "CO2(g)": 16, "CO(g)": 1.4}, "left_after_its_purge": {"O*": 12}}]}, "simulated_window_up_to_400_°C": {"rev-vdW-DF2": "200 to 400 °C", "r²SCAN+rVV10": "225 to 400 °C", "optB88-vdW": "200 to 400 °C", "RPBE": "300 to 400 °C", "agreement": "All have one, and share 300 to 400 °C.", "rev-vdW-DF2, if every adsorbate crowds every other": "375 °C", "what the precursor's own deposition leaves of each window if its carbon can also become graphite with no barrier": {"rev-vdW-DF2": "none", "r²SCAN+rVV10": "none", "optB88-vdW": "none", "RPBE": "none"}, "caveat": "Within rev-vdW-DF2's window, a long dose of the precursor by itself favours solid C. It might go on decomposing on that solid, which the model can't show, so a real window may end far lower.", "solids_within_a_cycle": "At 300 °C rev-vdW-DF2 favours solid C after Ru(dmbd)(CO)3, by 0.77 eV an atom; and RuO2 after H2O, by 0.13 eV an atom. The model keeps such atoms on top, for another dose to remove, so a real film may be less pure, or that solid."}}